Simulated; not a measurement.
{"formula": "Mg(BH4)2", "space_group": "P4_2nm", "property": "electric field gradients and quadrupole couplings", "method": {"name": "r²SCAN", "program": "dft", "known_error": "In our tests on 74 crystals, 83 quadrupole couplings of various elements lay typically 10% from the measured ones, and within 25% four times in five, though small ones can be far off."}, "notes": ["The gradients are for atoms at rest. Vzz is the tensor's principal value of largest size. A coupling is the size of eQVzz/h, for the isotope's tabulated quadrupole moment Q (Stone, IAEA, INDC(NDS)-0833, 2021). A site's number counts its element's sites in the structure's order.", "Our tests had no ²H.", "The remaining notes are on the crystal's structure and ground state.", "The gap in r²SCAN is typically 20 to 30% too narrow, by our tests."], "structure": {"cell": {"a": 5.79, "c": 5.61}, "sites": [["Mg", "2a", 0, 0, 0], ["B", "4c", 0.2358, 0.2358, 0.2617], ["H", "4c", 0.2253, 0.2253, 0.4759], ["H", "4c", 0.3751, 0.3751, 0.185], ["H", "8d", 0.0476, 0.2986, 0.1888]], "relaxed_in": "r²SCAN", "starting_structure": "a calculated one from the Materials Project"}, "values": {"sites": {"Mg": {"Vzz_1e21_V_per_m2": 0.28, "asymmetry": 0.53, "isotope": "25Mg", "quadrupole_coupling_size_MHz": 1.35, "highest_NQR_line_MHz": 0.385}, "B": {"Vzz_1e21_V_per_m2": 0.42, "asymmetry": 0.75, "Vzz_axis": "at 76° to the line to its nearest atom, an H", "isotope": "11B", "quadrupole_coupling_size_MHz": 0.411, "highest_NQR_line_MHz": 0.224}, "H1": {"Vzz_1e21_V_per_m2": 1.9, "asymmetry": 0.13, "isotope": "2H", "quadrupole_coupling_size_MHz": 0.131, "highest_NQR_line_MHz": 0.103}, "H2": {"Vzz_1e21_V_per_m2": 1.78, "asymmetry": 0.21, "isotope": "2H", "quadrupole_coupling_size_MHz": 0.123, "highest_NQR_line_MHz": 0.098}, "H3": {"Vzz_1e21_V_per_m2": 1.73, "asymmetry": 0.23, "isotope": "2H", "quadrupole_coupling_size_MHz": 0.12, "highest_NQR_line_MHz": 0.097}}}, "ground_state": {"method": "r²SCAN", "program": "dft", "energy_above_hull_meV_per_atom": 31, "magnetic_order": "none"}, "notes_on_the_results": {"notes": ["By Löwdin's projections, B's p orbital along the axis of Vzz holds 1.01 electrons, and the two across it 0.95 each on average. These counts move charge from anions to cations, so they compare only between sites with like neighbours, and to about 0.03 electron. In our tests an imbalance of under 0.2 electron followed the gradient poorly.", "The remaining notes are on the crystal's structure and ground state.", "The crystal lies 31 meV per atom above another structure of this formula, one from the Materials Project in space group I-4m2."]}, "run_times": {"this_property": ["r²SCAN single point with electric field gradients (22 atoms, 200 k-points): 8 s on 4 vCPUs (AMD EPYC).", "r²SCAN single point (22 atoms, 200 k-points): 10 s on 4 vCPUs (AMD EPYC).", "Together these used 72 vCPU-seconds."]}}